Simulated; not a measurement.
{"formula": "PS2", "space_group": "P2_1", "property": "electric field gradients and quadrupole couplings", "method": {"name": "r²SCAN+rVV10", "program": "dft", "known_error": "In our tests on 74 crystals, 83 quadrupole couplings of various elements lay typically 10% from the measured ones, and within 25% four times in five, though small ones can be far off."}, "notes": ["The gradients are for atoms at rest. Vzz is the tensor's principal value of largest size. A coupling is the size of eQVzz/h, for the isotope's tabulated quadrupole moment Q (Stone, IAEA, INDC(NDS)-0833, 2021). A site's number counts its element's sites in the structure's order.", "The remaining notes are on the crystal's structure and ground state.", "The gap in r²SCAN+rVV10 is typically 20 to 30% too narrow, by our tests."], "caution": "Some of these results are doubtful; see the notes after them.", "values": {"sites": {"P1": {"Vzz_1e21_V_per_m2": -10.4, "asymmetry": 0.2}, "P2": {"Vzz_1e21_V_per_m2": -10.0, "asymmetry": 0.05}, "P3": {"Vzz_1e21_V_per_m2": -10.2, "asymmetry": 0.1}, "P4": {"Vzz_1e21_V_per_m2": -10.4, "asymmetry": 0.18}, "S1": {"Vzz_1e21_V_per_m2": -17.9, "asymmetry": 0.8, "Vzz_axis": "at 87° to its shortest bond (to P)", "isotope": "33S", "quadrupole_coupling_size_MHz": 30.1, "highest_NQR_line_MHz": 16.6}, "S2": {"Vzz_1e21_V_per_m2": -18.9, "asymmetry": 0.58, "Vzz_axis": "at 89° to its shortest bond (to P)", "isotope": "33S", "quadrupole_coupling_size_MHz": 31.7, "highest_NQR_line_MHz": 16.7}, "S3": {"Vzz_1e21_V_per_m2": -23.1, "asymmetry": 0.79, "Vzz_axis": "at 87° to its shortest bond (to S)", "isotope": "33S", "quadrupole_coupling_size_MHz": 38.8, "highest_NQR_line_MHz": 21.3}, "S4": {"Vzz_1e21_V_per_m2": -19.4, "asymmetry": 0.57, "Vzz_axis": "at 88° to its shortest bond (to P)", "isotope": "33S", "quadrupole_coupling_size_MHz": 32.5, "highest_NQR_line_MHz": 17.1}, "S5": {"Vzz_1e21_V_per_m2": -18.3, "asymmetry": 0.75, "Vzz_axis": "at 88° to its shortest bond (to P)", "isotope": "33S", "quadrupole_coupling_size_MHz": 30.7, "highest_NQR_line_MHz": 16.7}, "S6": {"Vzz_1e21_V_per_m2": -23.4, "asymmetry": 0.81, "Vzz_axis": "at 87° to its shortest bond (to S)", "isotope": "33S", "quadrupole_coupling_size_MHz": 39.2, "highest_NQR_line_MHz": 21.6}, "S7": {"Vzz_1e21_V_per_m2": -24.2, "asymmetry": 0.78, "Vzz_axis": "at 87° to its shortest bond (to S)", "isotope": "33S", "quadrupole_coupling_size_MHz": 40.6, "highest_NQR_line_MHz": 22.3}, "S8": {"Vzz_1e21_V_per_m2": -22.9, "asymmetry": 0.81, "Vzz_axis": "at 87° to its shortest bond (to S)", "isotope": "33S", "quadrupole_coupling_size_MHz": 38.4, "highest_NQR_line_MHz": 21.2}}}, "structure": {"cell": {"a": 7.244, "b": 9.96, "c": 7.692, "beta": 105.82}, "sites": [["P", "2a", 0.0923, 0, 0.3913], ["P", "2a", 0.0988, 0.5075, 0.1472], ["P", "2a", 0.2035, 0.2933, 0.9139], ["P", "2a", 0.3877, 0.309, 0.4614], ["S", "2a", -0.0089, 0.7993, 0.352], ["S", "2a", 0.0223, 0.3011, 0.0986], ["S", "2a", 0.2625, 0.9768, 0.6641], ["S", "2a", 0.2815, 0.4998, 0.9665], ["S", "2a", 0.2848, 0.509, 0.4173], ["S", "2a", 0.2951, 0.0108, 0.2334], ["S", "2a", 0.4069, 0.7947, 0.6918], ["S", "2a", 0.4451, 0.831, 0.2643]], "relaxed_in": "r²SCAN+rVV10", "starting_structure": "a guess, made by putting other elements into another crystal's structure, and relaxing or resizing it with learned potentials"}, "ground_state": {"method": "r²SCAN+rVV10", "program": "dft", "energy_above_hull_meV_per_atom": 98, "magnetic_order": "none"}, "notes_on_the_results": {"notes": ["By Löwdin's projections, S3's p orbital along the axis of Vzz holds 1.82 electrons, and the two across it 1.21 each on average; S6's p orbital along the axis of Vzz holds 1.82 electrons, and the two across it 1.21 each on average; S7's p orbital along the axis of Vzz holds 1.83 electrons, and the two across it 1.20 each on average. These counts move charge from anions to cations, so they compare only between sites with like neighbours, and to about 0.03 electron. In our tests such counts followed large changes of a gradient, but not always those of about 10%.", "Where the asymmetry is near 1, Vzz's sign and axis say little.", "The remaining notes are on the crystal's structure and ground state.", "Learned potentials relaxed some other structures of this formula and put them higher, and DFT didn't calculate them, so one may still be lower."]}, "run_times": {"this_property": ["r²SCAN+rVV10 single point with electric field gradients (24 atoms, 72 k-points): 14 s on 16 vCPUs (AMD EPYC).", "r²SCAN+rVV10 single point (24 atoms, 72 k-points): 23 s on 16 vCPUs (AMD EPYC).", "Together these used 9.9 vCPU-minutes."]}}